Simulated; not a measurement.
{"formula": "Mo13Cr3", "space_group": "Amm2", "property": "orbital make-up of the electronic states", "method": {"name": "r²SCAN, with Löwdin's projections of the states", "program": "our DFT code", "known_error": "In our tests on 61 crystals, our DFT code and VASP agreed within 0.05 eV on a centre and 1 point on a share nine times in ten, but another choice of orbitals often changes a share by 10 to 60% of itself, and typically moves a centre by 0.1 eV, or by 0.3 for an early metal's d and 0.7 for a metal's p."}, "notes": ["Our DFT code projects the states on free atoms' orbitals, made orthogonal by Löwdin's method, and our own script averages over energy, so counts and shares are approximate.", "A shell's centre is the mean energy of the middle 80% of its filled states, over all its element's atoms, and its marks are the means around their 10% and 90% points. Its count includes its share of the bonds, so a formally empty shell has one too.", "Energies are from the Fermi level, and states are counted down to −17 eV. A shell may have gaps between its marks, so its centre is a mean and needn't be a level. Weight in a distant band can pull a mark far out, and the centre too.", "Densities of states are of both spins, and are converged to about 5%, except beside narrow peaks and in dips. Those at the Fermi level are averaged over about 0.1 eV, so beside a steep edge they take in its tail.", "The rest of the states lies in shells that aren't named, such as most elements' outer s, or in no orbital, as between the atoms. Most metals' empty p shells aren't projected on, so their neighbours' counts and shares take in part of that weight.", "The remaining notes are on the crystal's structure and ground state.", "r²SCAN puts the magnetic metals Cr, Fe and Co too low in energy beside many of their compounds, so one that has been made can seem unstable, most of all where that element is among its competing phases.", "r²SCAN can give a metal moments that are too large, or that the real one lacks, and can choose the wrong order."], "values": {"filled_shells": {"Mo 4d": {"electrons_per_atom": 5.2, "centre_eV": -2.91, "lower_mark_eV": -4.7, "upper_mark_eV": -1.0}, "Cr 3d": {"electrons_per_atom": 5.0, "centre_eV": -2.32, "lower_mark_eV": -4.0, "upper_mark_eV": -0.8}}, "states_at_the_fermi_level_per_eV_per_atom": 0.41, "mean_states_per_eV_per_atom_in_ranges_from_the_fermi_level": {"−1.5 to 0 eV": 0.71, "−0.3 to 0 eV": 0.41, "0 to 0.3 eV": 0.53, "0 to 1.5 eV": 1.03}, "shares_at_the_fermi_level_percent": {"Mo 4d": 62, "Cr 3d": 21, "the rest": 17}, "states_at_the_fermi_level_per_eV_per_atom_of_its_element": {"Mo 4d": 0.31, "Cr 3d": 0.46}}, "structure": {"cell": {"a": 6.235, "b": 8.806, "c": 8.809}, "sites": [["Mo", "2a", 0, 0, -0.0013], ["Mo", "2a", 0, 0, 0.4971], ["Mo", "2b", 0.5, 0, 0], ["Mo", "4c", 0.2503, 0, 0.7483], ["Mo", "4d", 0, 0.2477, 0.2478], ["Mo", "4e", 0.5, 0.2486, 0.2485], ["Mo", "8f", 0.2501, 0.2496, 0.4984], ["Cr", "2b", 0.5, 0, 0.495], ["Cr", "4c", 0.2507, 0, 0.2485]], "relaxed_in": "r²SCAN", "starting_structure": "a calculated one from the Alexandria database"}, "ground_state": {"method": "r²SCAN", "program": "our DFT code", "energy_above_hull_meV_per_atom": 88, "magnetic_order": "ferrimagnetic"}, "notes_on_the_results": {"notes": ["Within 1.5 eV of the Fermi level the density of states, per eV and atom and averaged over about 0.1 eV, is highest (1.39) at the lower end of that range. Within 1.5 eV of the Fermi level it is lowest (0.36) at −0.10 eV."]}, "run_times": {"this_property": ["Our DFT code, r²SCAN single point with density of states (16 atoms, 6×6×6 k-mesh, 11×11×11 k-mesh for the density of states, spin-polarised): 7.5 min on 16 vCPUs (Intel Xeon)."]}}